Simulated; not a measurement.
{"material": "Pbcn W₂C(010) on Pm-3m MgAg(111)", "family": "joints between two conductors", "design": {"substrate": "MgAg", "film": "W2C", "fit": 1}, "method": "One abrupt interface between two stoichiometric slabs in vacuum, at 0 K, with the film strained to the substrate. Indices are on the axes of each space group's standard setting. Each crystal was relaxed beforehand in r²SCAN+rVV10 in VASP. The learned potential PET-MAD ranked its faces and endings, and with D3 chose the arrangement, and but for magnetic metals and some other magnets set the film's thinning and inner displacements and each slab's far face, which DFT holds as they are. r²SCAN+rVV10 in our DFT code (PAW, 480 eV, dipole correction) relaxed up to 6 Å on each side of the interface, and the same atoms of each slab alone, for up to three pairs of endings. The values are those of the pair whose joined cell has the lowest energy in that DFT, once their unlike far faces are allowed for. The joined cells have the same atoms, and what one far face costs more than another is taken from single points of the same method, on slabs as wide as one repeat of the ending, which have those far faces, as the potential relaxed them, under the same top. A pair whose interface has other shares of the elements can't be compared in that way. It is placed by its work of separation less the cost of its two cuts, which is the potential's with the bare slabs' gain in DFT taken off, against a pair that differs from it in nothing else, and where two do, against the one that puts it further forward.", "check_against_measurements": {"summary": "The works were compared with published values for 30 pairs. The 6 pairs of solid elements, whose values rest on estimated surface energies, were 0.27 J/m² off (root mean square), but the 24 of a metal on a carbide, nitride or boride, mostly measured as liquid drops and then raised by 28% (the median by which the solid metals' calculated surface energies exceed their liquids' measured surface tensions), were 1.3 J/m² too high on average, and their differences hardly beat predicting none (1.15 against 1.26 J/m²). The work functions of 41 faces, nearly all of elements, were 0.31 eV off, and 0.11 eV too low on average. Works between other compounds, and the distance, are unchecked. About a fifth of the library was added after this comparison: most of its magnets, ordered alloys and semimetals, every crystal of over 24 atoms, and those with Pr, Nd or a noble gas.", "properties": {"work of separation": {"bar": "missed, with an error in a change of 1.18 J/m², against a bar of 0.45 and 1.44 for predicting no change", "least_change_taken_as_resolved": "1.45 J/m²"}, "contact potential": {"bar": "missed, with an error in a change of 0.41 eV, against a bar of 0.30 and 0.82 for predicting no change", "least_change_taken_as_resolved": "0.45 eV"}}}, "warnings": ["Nothing tests how far the two crystals would react in time, or whether this interface could be grown. Other faces, endings or oxygen contents can give very different values."], "caution": "Some of these results are doubtful; see the notes after them.", "substrate": {"formula": "MgAg", "space_group": "Pm-3m", "lattice_lengths_A": [3.286, 3.286, 3.286], "face": "(111)", "cells_in_the_ending": 1, "outer_planes_before_relaxing": "Ag, Mg at 0.9 Å, Ag at 1.9 Å, Mg at 2.8 Å", "on_the_relaxed_bare_face": "each element's outermost atom lies at a depth of 0.0 Å for Ag and 0.7 Å for Mg", "bare_work_function_eV": 3.93}, "film": {"formula": "W2C", "space_group": "Pbcn", "lattice_lengths_A": [4.705, 6.063, 5.194], "face": "(010)", "cells_in_the_ending": 1, "outer_planes_before_relaxing": "W₂C, W₂C at 1.5 Å", "on_the_relaxed_bare_face": "each element's outermost atom lies at a depth of 0.0 Å for C and 0.3 Å for W", "note": "The lattice lengths are the unstrained crystal's, and the bare levels the strained film's.", "bare_work_function_eV": 4.43}, "fit": "3 cells of W₂C(010) on 4 of MgAg(111), with [100] along [10-1], in 74.8 Å² and 128 atoms; the film is strained by +3.3% and −1.2% in the plane and −0.7% along its normal", "values": {"work_of_separation_J_per_m2": 2.95, "shortest_distance_across_A": 2.21, "contact_potential_eV": 0.5}, "standard_errors": {"work_of_separation_J_per_m2": 0.04, "contact_potential_eV": 0.24, "shortest_distance_across_A": 0.03}, "definitions": {"work_of_separation_J_per_m2": "The energy to part the interface into two relaxed slabs, with the film still strained.", "shortest_distance_across_A": "The shortest distance between an atom of the substrate and one of the film.", "contact_potential_eV": "The film's work function less the substrate's, on the bare faces that join.", "standard_errors": "Rough allowances for tied endings, a field in a slab, charge in r²SCAN's bands or a semimetal's gap on the k-mesh. They aren't statistical, and leave out the method's own error."}, "search": ["the learned potential PET-MAD, with D3's dispersion, relaxed 32 placings of 4 pairs of endings, and has a work of separation of 3.17 J/m² for this one", "MgAg ends, before relaxing and in one cell of its face, in Ag, Mg at 0.9 Å, Ag at 1.9 Å, Mg at 2.8 Å", "W₂C ends, before relaxing and in one cell of its face, in W₂C, W₂C at 1.5 Å"], "other_endings": ["in the same DFT with MgAg ending in Mg, Ag at 0.9 Å, Mg at 1.9 Å, Ag at 2.8 Å, which ranks 0.08 J/m² behind: contact potential +0.97 eV and work of separation 2.86 J/m², with a bare work function of 3.46 eV for MgAg and C–Mg nearest across (its joined cell's furthest atom, of Mg, moved 2.18 Å; less sure, for a rearranged joined cell)", "in the same DFT with W₂C ending in W₂C, W₂C at 1.6 Å, which ranks 0.10 J/m² behind: contact potential +0.83 eV and work of separation 3.10 J/m², with a bare work function of 4.76 eV for W₂C and C–Ag nearest across (its joined cell's furthest atom, of Mg, moved 3.29 Å; less sure, for a rearranged joined cell)", "another pair of endings ties with the first in this ranking, so its values could have come first"], "bonding": "shortest distance across 2.21 Å (C–Ag, the film's atom first); contacts within 1.17 times their covalent radii and 0.7 Å of both atoms' shortest: C–Ag 4.0 per nm² at 2.21–2.38 Å, C–Mg 4.0 per nm² at 2.26–2.45 Å, W–Ag 13.4 per nm² at 2.82–3.22 Å, W–Mg 10.7 per nm² at 2.88–3.09 Å", "structure": {"cell_A": [[4.647, 0.0, 0.0], [0.0, 16.097, 0.0], [0.0, 0.0, 38.4]], "symbols": "Mg Ag Mg Ag Mg Ag Mg Ag Mg Ag Mg Ag Mg Ag Mg Ag Mg Ag Mg Ag Mg Ag Mg Ag Mg Ag Mg Ag Mg Ag Mg Ag Mg Ag Mg Ag Mg Ag Mg Ag Mg Ag Mg Ag Mg Ag Mg Ag Mg Ag Mg Ag Mg Ag Mg Ag W W C C W W W W C C W W W W C C W W W W C C W W W W C C W W W W C C W W W W C C W W W W C C W W W W C C W W W W C C W W W W C C W W W W C C W W", "substrate_atoms": 56, "positions_from_the_learned_potential_A": [[0.0, 2.69, 7.02], [2.33, 1.34, 7.99], [0.0, 0.0, 8.81], [4.65, 2.68, 9.81], [2.32, 1.34, 10.76], [4.64, 0.0, 11.68], [0.0, 2.68, 12.62], [2.32, 1.34, 13.57], [0.02, 0.02, 14.55], [0.02, 2.74, 15.69], [2.36, 1.15, 16.3], [0.07, 0.05, 17.62], [0.08, 2.78, 18.99], [2.48, 1.09, 18.95], [2.33, 6.71, 7.02], [0.0, 5.37, 7.99], [2.32, 4.02, 8.81], [2.32, 6.71, 9.81], [0.0, 5.37, 10.76], [2.32, 4.02, 11.68], [2.32, 6.71, 12.62], [4.65, 5.37, 13.57], [2.33, 3.99, 14.55], [2.3, 6.64, 15.42], [4.64, 5.47, 16.92], [2.33, 3.61, 17.28], [0.14, 8.08, 19.22], [2.39, 5.34, 19.24], [0.0, 10.73, 7.02], [2.33, 9.39, 7.99], [0.0, 8.05, 8.81], [4.65, 10.73, 9.81], [2.32, 9.39, 10.76], [4.64, 8.05, 11.68], [0.0, 10.73, 12.62], [2.32, 9.39, 13.57], [4.63, 8.03, 14.67], [4.62, 10.82, 15.26], [2.27, 9.59, 16.29], [2.53, 7.65, 17.96], [2.31, 10.81, 19.32], [4.62, 10.6, 17.96], [2.33, 14.76, 7.02], [0.0, 13.41, 7.99], [2.32, 12.07, 8.81], [2.32, 14.76, 9.81], [0.0, 13.41, 10.76], [2.32, 12.07, 11.68], [2.32, 14.76, 12.62], [4.65, 13.41, 13.57], [2.31, 12.09, 14.37], [2.35, 14.68, 15.39], [0.04, 13.48, 16.36], [2.36, 12.22, 17.07], [2.38, 14.64, 18.28], [4.64, 13.3, 19.12], [0.07, 2.48, 31.06], [2.29, 0.33, 31.06], [3.51, 4.09, 31.38], [3.5, 1.4, 29.83], [2.24, 3.16, 29.86], [0.12, 5.02, 29.86], [2.39, 0.52, 28.25], [4.62, 2.3, 28.25], [1.18, 4.09, 28.27], [1.18, 1.41, 26.8], [4.63, 5.0, 26.81], [2.38, 3.18, 26.81], [0.05, 2.29, 25.23], [2.29, 0.5, 25.22], [3.51, 4.07, 25.28], [3.49, 1.38, 23.75], [2.29, 3.18, 23.82], [0.06, 4.98, 23.83], [2.46, 0.45, 22.12], [4.57, 2.35, 22.21], [1.16, 4.1, 22.26], [1.15, 1.45, 20.72], [4.6, 5.14, 20.97], [2.4, 3.1, 20.97], [0.07, 13.21, 31.06], [2.29, 11.06, 31.06], [3.51, 14.82, 31.38], [3.5, 12.14, 29.83], [2.24, 13.89, 29.86], [0.12, 15.75, 29.86], [2.39, 11.25, 28.25], [4.62, 13.03, 28.25], [1.18, 14.82, 28.27], [1.18, 12.14, 26.8], [4.63, 15.73, 26.81], [2.38, 13.91, 26.81], [0.06, 13.06, 25.26], [2.31, 11.24, 25.26], [3.51, 14.83, 25.26], [3.52, 12.15, 23.8], [2.29, 13.94, 23.8], [0.06, 15.71, 23.77], [2.45, 11.16, 22.28], [4.6, 13.06, 22.24], [1.15, 14.84, 22.16], [1.21, 12.1, 20.78], [4.62, 15.86, 20.78], [2.42, 13.73, 21.0], [0.07, 7.85, 31.06], [2.29, 5.69, 31.06], [3.51, 9.46, 31.38], [3.5, 6.77, 29.83], [2.24, 8.52, 29.86], [0.12, 10.38, 29.86], [2.39, 5.88, 28.25], [4.62, 7.66, 28.25], [1.18, 9.45, 28.27], [1.18, 6.77, 26.8], [4.63, 10.36, 26.81], [2.38, 8.55, 26.81], [0.06, 7.68, 25.27], [2.29, 5.85, 25.26], [3.51, 9.45, 25.29], [3.5, 6.76, 23.81], [2.3, 8.54, 23.85], [0.08, 10.35, 23.85], [2.42, 5.85, 22.24], [4.59, 7.71, 22.27], [1.2, 9.43, 22.27], [1.16, 6.78, 20.74], [4.64, 10.47, 20.98], [2.41, 8.39, 20.96]], "relaxed_positions_A": [[0.0, 2.69, 7.02], [2.33, 1.34, 7.99], [0.0, 0.0, 8.81], [4.65, 2.68, 9.81], [2.32, 1.34, 10.76], [4.64, 0.0, 11.68], [0.0, 2.68, 12.62], [2.32, 1.34, 13.57], [0.02, 0.04, 14.55], [0.02, 2.77, 15.67], [2.37, 1.17, 16.3], [0.08, 0.11, 17.64], [0.08, 2.84, 19.01], [2.52, 1.15, 18.98], [2.33, 6.71, 7.02], [0.0, 5.37, 7.99], [2.32, 4.02, 8.81], [2.32, 6.71, 9.81], [0.0, 5.37, 10.76], [2.32, 4.02, 11.68], [2.32, 6.71, 12.62], [4.65, 5.37, 13.57], [2.34, 3.99, 14.52], [2.29, 6.61, 15.46], [4.63, 5.5, 16.92], [2.33, 3.66, 17.26], [0.15, 8.1, 19.24], [2.41, 5.33, 19.29], [0.0, 10.73, 7.02], [2.33, 9.39, 7.99], [0.0, 8.05, 8.81], [4.65, 10.73, 9.81], [2.32, 9.39, 10.76], [4.64, 8.05, 11.68], [0.0, 10.73, 12.62], [2.32, 9.39, 13.57], [4.62, 8.03, 14.67], [4.61, 10.84, 15.28], [2.26, 9.59, 16.3], [2.55, 7.62, 17.97], [2.32, 10.72, 19.33], [4.62, 10.66, 17.97], [2.33, 14.76, 7.02], [0.0, 13.41, 7.99], [2.32, 12.07, 8.81], [2.32, 14.76, 9.81], [0.0, 13.41, 10.76], [2.32, 12.07, 11.68], [2.32, 14.76, 12.62], [4.65, 13.41, 13.57], [2.31, 12.1, 14.39], [2.34, 14.69, 15.4], [0.02, 13.51, 16.38], [2.35, 12.26, 17.12], [2.37, 14.71, 18.33], [4.62, 13.32, 19.18], [0.07, 2.47, 31.12], [2.29, 0.32, 31.12], [3.51, 4.08, 31.44], [3.51, 1.39, 29.89], [2.24, 3.15, 29.92], [0.13, 5.01, 29.92], [2.39, 0.5, 28.31], [4.63, 2.28, 28.31], [1.19, 4.08, 28.33], [1.19, 1.4, 26.86], [4.63, 4.99, 26.87], [2.39, 3.17, 26.87], [0.06, 2.28, 25.3], [2.31, 0.49, 25.29], [3.51, 4.06, 25.31], [3.5, 1.38, 23.79], [2.28, 3.17, 23.87], [0.08, 4.98, 23.89], [2.44, 0.46, 22.18], [4.58, 2.31, 22.24], [1.16, 4.09, 22.3], [1.17, 1.44, 20.71], [4.63, 5.14, 21.02], [2.4, 3.1, 21.02], [0.07, 13.2, 31.12], [2.29, 11.05, 31.12], [3.51, 14.81, 31.44], [3.51, 12.12, 29.89], [2.24, 13.88, 29.92], [0.13, 15.74, 29.92], [2.39, 11.24, 28.31], [4.63, 13.02, 28.31], [1.19, 14.81, 28.33], [1.19, 12.13, 26.86], [4.63, 15.72, 26.87], [2.39, 13.9, 26.87], [0.06, 13.04, 25.31], [2.32, 11.24, 25.32], [3.52, 14.82, 25.29], [3.52, 12.13, 23.83], [2.29, 13.93, 23.84], [0.09, 15.7, 23.82], [2.44, 11.17, 22.31], [4.61, 13.02, 22.26], [1.16, 14.82, 22.2], [1.21, 12.09, 20.76], [4.65, 15.85, 20.84], [2.41, 13.71, 21.03], [0.07, 7.84, 31.12], [2.29, 5.68, 31.12], [3.51, 9.45, 31.44], [3.51, 6.76, 29.89], [2.24, 8.51, 29.92], [0.13, 10.37, 29.92], [2.39, 5.87, 28.31], [4.63, 7.65, 28.31], [1.19, 9.44, 28.33], [1.19, 6.76, 26.86], [4.63, 10.35, 26.87], [2.39, 8.53, 26.87], [0.06, 7.66, 25.32], [2.31, 5.85, 25.32], [3.51, 9.45, 25.32], [3.51, 6.76, 23.85], [2.29, 8.54, 23.9], [0.1, 10.34, 23.9], [2.4, 5.86, 22.29], [4.61, 7.68, 22.3], [1.2, 9.42, 22.3], [1.18, 6.76, 20.74], [4.65, 10.45, 21.02], [2.41, 8.38, 21.01]], "largest_force_eV_per_A": 0.045}, "notes_on_the_results": {"warnings": ["The joined cell has rearranged, moving an atom of Mg in MgAg by 3.0 Å, and another search could end elsewhere.", "The pairs of endings don't all have the same shares of the elements at their interfaces. Between those that differ, the true order depends on the elements' chemical potentials, which the ranking leaves out.", "The comparison with measurements ranked the pairs of endings by their works of separation less the learned potential's costs of cutting their faces, and wasn't repeated with this ranking."]}, "run_times": ["structure search with the learned potential PET-MAD and D3 (128 atoms): 286 s on 16 vCPUs (AMD EPYC).", "r²SCAN+rVV10 relaxation of a slab in our DFT code, 7 runs (56 to 128 atoms): 62 to 405 s each on 16 vCPUs (AMD EPYC, Intel Xeon).", "r²SCAN+rVV10 single point of a slab in our DFT code, 7 runs (56 to 128 atoms): 65 to 396 s each on 16 vCPUs (AMD EPYC, Intel Xeon).", "r²SCAN+rVV10 single points of two or three slabs that differ in their far faces, for the ranking, in our DFT code (24 to 36 atoms): 347 s on 16 vCPUs (Intel Xeon)."]}